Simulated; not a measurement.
{"formula": "Li5CuSe3", "space_group": "C2/c", "property": "refractive index and optical absorption", "method": {"name": "r²SCAN by independent particles, moved to HSE06's gap, without excitons, local fields, phonons or spin–orbit coupling", "program": "dft", "known_error": "In our tests on 54 crystals with direct gaps over 1.2 eV, it missed the refractive index measured below the gap by 3% on average, while Abbe numbers were about a quarter too high, and absorption near the edge was often only half the measured."}, "notes": ["The onsets share the error of HSE06's gap. In our tests on 80 compounds of Cu or Ag, HSE06 missed the measured gap by 0.35 eV on average, and was usually too narrow.", "The remaining notes are on the crystal's structure and ground state.", "r²SCAN puts Cu's and Ag's filled d levels too high, so such a compound's gap is typically 0.6 to 1.1 eV too narrow, and can close."], "values": {"refractive_index_at_long_wavelengths": 2.18, "electronic_permittivity": 4.76, "refractive_index_at_589_nm": 2.29, "refractive_index_at_589_nm_by_polarisation": {"perpendicular to the bc plane": 2.25, "along b": 2.28, "along c": 2.33}, "birefringence_at_long_wavelengths": 0.045, "birefringence_at_589_nm": 0.081, "abbe_number": 13, "onset_of_direct_absorption_at_1_per_μm_eV": 3.01, "onset_above_band_gap_eV": 0.06, "onset_of_direct_absorption_at_10_per_μm_eV": 3.5, "direct_absorption_at_589_nm_per_μm": 0, "efficiency_of_an_ideal_solar_cell_0.5_μm_thick_by_direct_absorption_percent": 4.5}, "structure": {"cell": {"a": 13.234, "b": 5.924, "c": 8.375, "beta": 108.45}, "sites": [["Li", "4e", 0, 0.2478, 0.25], ["Li", "8f", 0.1642, 0.2501, 0.0791], ["Li", "8f", 0.1639, 0.2506, 0.585], ["Cu", "4e", 0, 0.74, 0.25], ["Se", "4a", 0, 0, 0], ["Se", "8f", 0.1649, 0.4975, 0.8325]], "relaxed_in": "r²SCAN", "starting_structure": "a calculated one from the Alexandria database"}, "ground_state": {"method": "r²SCAN", "program": "dft", "energy_above_hull_meV_per_atom": 24, "magnetic_order": "none"}, "notes_on_the_results": {"notes": ["Every transition is moved up by 0.85 eV, which makes the least direct gap 2.95 eV, as in HSE06. That is also its band gap.", "The transition across r²SCAN's least direct gap, at Γ, is allowed: its Kane energy 2|p|²/m is 2.03 eV, as a mean over polarisations. Another strong transition lies only 0.07 eV higher, and isn't counted.", "Some polarisation reaches 1 per μm at 2.96 eV, and at 3.06 eV all of them do, a spread of 0.10 eV. The first polarisation lies along c and the last perpendicular to the bc plane, 90° apart.", "Up to 10 eV, the mean ε₂, smoothed by 0.1 eV, has peaks of 2.5 at 4.0 eV and 10 at 6.9 eV.", "Sunlight (AM1.5G) offers 2.2 mA/cm² above the band gap of 2.95 eV, of which a film 500 nm thick on a mirror, with no reflection at its front, absorbs 1.9. With only the radiative loss of a perfect absorber with that gap, a film's efficiency would be 4.5%."]}, "run_times": {"this_property": ["HSE06 single point with band energies (18 atoms, 36 k-points, bands at 3 k-points): 36 s on 16 vCPUs (Intel Xeon).", "r²SCAN single point with independent-particle optics (18 atoms, 72 k-points, 36-point k-mesh for the optics, 145 bands, k·p interpolation between the k-points): 3.0 min on 4 vCPUs (Intel Xeon).", "r²SCAN single point with independent-particle optics (18 atoms, 72 k-points, 1 k-point for the optics, 28 empty bands): 45 s on 4 vCPUs (Intel Xeon).", "Together these used 24 vCPU-minutes."]}}